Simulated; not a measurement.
{"step": "SiH3Cl* → SiH3* + Cl*", "covered_by": "I*, 10 in the cell, or 6.5 a nm²", "face": "TaSi₂(10-12)", "about": "Part of a network of reactions for the thermal atomic layer deposition of TaSi2 on itself. The slab was cut from the crystal at rev-vdW-DF2's lattice (a = 4.800, c = 6.586 Å), and is 7.6 Å thick, with its lowest 52% of atoms held and Si outermost. In rev-vdW-DF2 it had the lowest surface energy of 24 endings of 6 low-index faces that aren't polar, each in its smallest cell, at chemical potentials midway between those of the film's equilibria with its two neighbouring solids. In rev-vdW-DF2's tests of this slab with Cl, CO and an adatom, a finer k-mesh than the energies' moved an energy of adsorption by up to 0.009 eV (0.6%), a wider cell (where the site was the same) by 0.01 eV (0.7%), and more held layers by 0.06 eV (3.8%), where the percentages are of those energies' mean size.", "method": "Plane-wave PAW DFT in our DFT code. rev-vdW-DF2 made the structures and vibrations, from starts that learned potentials proposed, and r²SCAN+rVV10, optB88-vdW and RPBE are single points on those structures. optB88-vdW is close kin to rev-vdW-DF2, so their agreement shows little. RPBE has no dispersion, so it binds large fragments too weakly, to the slab and to each other. A star marks what is adsorbed. Energies are electronic, with no zero-point energy unless they say so. PET-MAD ran with D3 dispersion. The slab is Ta27Si60, with its lowest 45 atoms held, in a cell of 1.53 nm² by 22.5 Å, with a dipole correction. Its k-mesh is 2×2 shifted for structures and 3×3 shifted for energies, which are extrapolated from a Gaussian smearing of 0.2 eV. Each energy had a search for lower electronic states. rev-vdW-DF2's also tested for a magnet, and the other methods have spin only where it found one. In a bond or a structure the slab's atoms are marked (s) and the layer's (l), and z is from the slab's highest atom under the layer alone. Atoms count as bonded within 1.22 times the sum of their covalent radii plus 0.1 Å, and hollows of different stacking aren't told apart. Wavenumbers are with the slab held still, so by the reduced mass the stretch of a bond to one of its atoms is too low, by up to about half where that atom is much the lighter. The layer is held still too, so the stretch of a heavy atom's bond to one of its light atoms can be several times too low. The layer's copies are spectators, and whatever the equation names is added to them. Every structure has that same count, which stay whole on the slab but are arranged anew, and its energy is taken against the layer alone, as its own search arranged it, which needn't be the lowest way. What is added can squeeze the spectators into the rest of a small cell, which can cost more than on a wide face at this coverage. Only a metal atom that is added, bare or in a complex, may bond to spectators, and not if one of its ligands is their like. Any other bond to one counts as another species, and so as another step. Whether such a layer would form, or last at a process's temperature, isn't tested here. Each reactant and product is at its lowest found, in a cell of its own with the whole layer. But SiH3Cl* was sought by landing the free molecule, so a lower form may lie behind a barrier. A path may pass through such a form, and the values still count from the given one.", "the_layer_alone_in_rev-vdW-DF2": {"copies_by_their_bonds": {"I to 1 Si and 1 Ta": 5, "I to 1 Si": 4, "I to 1 Ta": 1}, "it_rebuilds_the_face": "It moves atoms of the slab by up to about 0.8 Å."}, "search": "The learned potential PET-MAD began 18 scans and 40 guesses with the bonds half made, tried tops in 112 further arrangements of the spectators, and refined the lowest. Another search began from a low pose of SiH3Cl* that DFT had relaxed. DFT tried only the lowest few paths, and a lower one may exist. Moves between sites, of the spectators too, are taken to be faster than the step.", "known_errors": ["Against 15 barriers of small molecules on Ru, Rh, Ir and NiAl, derived from measurements (three are those of functionals that match molecular beams, one of them RPBE), the mean absolute error was 0.41 eV (46% of the mean size) in rev-vdW-DF2, 0.50 (55%) in r²SCAN+rVV10, 0.35 (39%) in optB88-vdW and 0.16 (18%) in RPBE. On average rev-vdW-DF2 put the 7 from the gas 0.56 eV (77%) too low, the 5 splittings on the surface 0.29 eV (31%) too low and the 3 recombinations 0.28 eV (22%) too high. In rev-vdW-DF2, 29 differences between them of over 0.2 eV (0.87 on average) were 58% off, and 86% had the right sign. So rev-vdW-DF2 missed our pass mark (0.2 eV and 25%, with differences under 50% off and 85% right in sign). RPBE met it. Trends between faces are barely tested. No measured case had a halogen, a precursor or a large ligand, or was on Mo or a silicide.", "That check is of clean faces. Among spectators only two values were checked, water's binding among O on Ru and CO's barrier to burning among O on Rh (with 0.44 of a layer, against the measured 0.5), and the mean absolute error was 0.18 eV (20% of the mean size) in rev-vdW-DF2, 0.33 (37%) in r²SCAN+rVV10, 0.18 (21%) in optB88-vdW and 0.27 (30%) in RPBE. These are too few for a pass.", "A lower arrangement may exist. A fragment that is no step's reactant has seldom had such a start.", "Of 161 random states and tops on covered faces, a search twice as long from another seed found one lower by over 0.1 eV for 29 (18%), by 1.12 eV at most, and only a higher one for 25. It found one for 1 of the 2 that had none.", "In 14 random cases with no spin in the narrower cells, VASP's r²SCAN+rVV10 gave the saddles' heights over their two ends within 0.008 eV of this program's on average (1.0% of their mean size), and 0.04 eV at worst."], "outcome": "The top is a saddle that was converged on DFT's forces, with a negative curvature along its mode. DFT relaxations from its two sides gave the structures before and after it. Those could stop at 0.05 eV/Å, so either may be a shelf and no true minimum.", "top_above_the_reactants_eV": {"covered": {"r²SCAN+rVV10": 1.83, "optB88-vdW": 1.91, "RPBE": 2.79}, "clean": {"rev-vdW-DF2": 0.25, "r²SCAN+rVV10": 0.27, "optB88-vdW": 0.3, "RPBE": 0.27}}, "top_above_the_free_molecule_eV": {"covered": {"r²SCAN+rVV10": 1.56, "optB88-vdW": 1.57, "RPBE": 2.9, "signs": "agree"}, "clean": {"rev-vdW-DF2": -0.71, "r²SCAN+rVV10": -0.76, "optB88-vdW": -0.5, "RPBE": 0.08}}, "top_above_the_products_eV": {"covered": {"r²SCAN+rVV10": 0.87, "optB88-vdW": 0.61, "RPBE": 0.72}, "clean": {"rev-vdW-DF2": 0.77, "r²SCAN+rVV10": 0.88, "optB88-vdW": 0.9, "RPBE": 0.68}}, "reaction_energy_eV": {"covered": {"rev-vdW-DF2": 1.01, "r²SCAN+rVV10": 0.96, "optB88-vdW": 1.31, "RPBE": 2.07, "range": "1.11 eV, 83% of their mean size (0.35 eV without RPBE)", "signs": "agree"}, "clean": {"rev-vdW-DF2": -0.52, "r²SCAN+rVV10": -0.61, "optB88-vdW": -0.6, "RPBE": -0.4}}, "rise_of_the_top_from_the_clean_face_eV": {"r²SCAN+rVV10": 2.33, "optB88-vdW": 2.07, "RPBE": 2.81, "signs": "agree"}, "entrance": {"about": "A rough estimate of what it costs to get through the layer. PET-MAD pressed the molecule through the layer onto the slab and lifted it off in several ways, and DFT relaxed only the highest point of the lowest one or two, with the height of its centre held and springs that keep its bonds from stretching far, which can raise it. A point whose layer then moved by over 0.8 Å is passed over, so the easiest way in may be lower. It lay 1.8 Å from the slab. That is no saddle, it includes any rearranging of the layer, and the factor has no entropy. In rev-vdW-DF2 it takes 1.6 eV/Å to hold it there, so it's on a steep slope, and the top lies elsewhere.", "above_the_free_molecule_eV": {"r²SCAN+rVV10": 1.23, "optB88-vdW": 1.44, "RPBE": 2.62, "signs": "agree"}, "°C": [200, 300, 400], "log10_Boltzmann_factor": {"rev-vdW-DF2": [-13.5, -11.2, -9.5], "r²SCAN+rVV10": [-13.1, -10.8, -9.2], "optB88-vdW": [-15.3, -12.6, -10.8], "RPBE": [-27.9, -23.0, -19.6], "range": [14.8, 12.2, 10.4], "range_without_RPBE": [2.2, 1.8, 1.6]}}, "rates": {"about": "By transition-state theory, at kT/h over the highest in free energy of the top and the two sides, with no tunnelling, diffusion or count of equivalent paths. Where two fragments meet, a constant is per site, and is to be multiplied by both coverages. The adsorbate's atoms vibrate harmonically on a rigid slab, with imaginary modes and those under 50 cm⁻¹ raised to that, which understates the entropy of what is loosely bound. They leave out the layer's own vibrations and the entropy of its arrangements.", "°C": [200, 300, 400], "forward": {"rev-vdW-DF2_zero_point_change_to_the_top_eV": -0.03, "rev-vdW-DF2_prefactor_over_the_top_at_300_°C_per_s": "2.4e+10", "log10_rate_constant_per_s": {"rev-vdW-DF2": [-7.7, -4.6, -2.4], "r²SCAN+rVV10": [-8.8, -5.4, -3.1], "optB88-vdW": [-9.6, -6.2, -3.7], "RPBE": [-18.9, -13.8, -10.3], "range": [11.2, 9.2, 7.9], "range_without_RPBE": [1.9, 1.6, 1.3]}}, "backward": {"rev-vdW-DF2_zero_point_change_to_the_top_eV": 0.02, "rev-vdW-DF2_prefactor_over_the_top_at_300_°C_per_s": "1.2e+13", "log10_rate_constant_per_s": {"rev-vdW-DF2": [5.0, 6.4, 7.4], "r²SCAN+rVV10": [3.5, 5.2, 6.4], "optB88-vdW": [6.3, 7.5, 8.4], "RPBE": [5.1, 6.6, 7.5], "range": [2.8, 2.3, 2.0], "range_without_RPBE": [2.8, 2.3, 2.0]}}, "from_the_gas": {"about": "Of an ideal gas that is trapped at every collision, and then either leaves or takes this step, on 15 sites a nm². It assumes a free way to where the path begins, which may be a ready hole in the layer, so the real chance may be orders of magnitude lower, as by the entrance's factor.", "collisions_per_site_and_s_at_10_Pa": [9900.0, 9000.0, 8300.0], "log10_chance_per_collision_if_the_way_in_is_free": {"rev-vdW-DF2": [-20.4, -17.5, -15.5], "r²SCAN+rVV10": [-21.2, -18.2, -16.1], "optB88-vdW": [-21.3, -18.3, -16.1], "RPBE": [-35.4, -29.9, -26.1], "range": [15.0, 12.4, 10.6], "range_without_RPBE": [0.9, 0.8, 0.6]}}}, "in_rev-vdW-DF2": {"apart": {"SiH3Cl*": "it lies clear of the slab", "Cl*": "Cl to 2 Si and 1 Ta", "SiH3*": "Si to 2 Si and 2 Ta; H to 1 Ta (×2)"}, "along_the_path": {"before": {"eV_against_the_top_on_the_structures_mesh": -0.38, "parting_Si1–Cl5_Å": 2.23, "bonded": "Si to 1 Si and 1 Ta; H to 1 Ta; Cl to 1 Si"}, "top": {"eV_against_the_top_on_the_structures_mesh": 0.0, "parting_Si1–Cl5_Å": 2.66, "bonded": "Si to 1 Si and 1 Ta; H to 1 Ta; Cl to 1 Si"}, "after": {"eV_against_the_top_on_the_structures_mesh": -0.55, "parting_Si1–Cl5_Å": 3.29, "bonded": "Si to 1 Si and 1 Ta; H to 1 Ta; Cl to 1 Si and 1 Ta"}}, "at_the_top": {"bonds_to_the_slab_Å": {"Si1–Si(s)": [2.56], "Si1–Ta(s)": [2.62], "H2–Ta(s)": [1.94], "Cl5–Si(s)": [2.31]}, "own_bonds_Å": {"Si1–H2": 1.67, "Si1–H3": 1.49, "Si1–H4": 1.49, "Si1–Cl5": 2.66}, "bader_charge_e": -0.72, "bader_charges_e": {"Si1": 1.76, "H2": -0.58, "H3": -0.62, "H4": -0.62, "Cl5": -0.66}, "work_function_eV": {"the_layer_alone": 4.92, "with_it": 4.95}, "wavenumbers_cm-1": "110i 110 127 152 240 294 426 496 645 691 893 1215 1327 2139 2181", "to_the_nearest_spectators_Å": ["H4–I(l) 2.94", "H2–I(l) 2.97", "H3–I(l) 3.16"], "structure_Å": "Si1 0.00 0.00 1.24; H2 -0.63 -1.38 0.55; H3 -1.17 0.77 1.75; H4 0.76 -0.59 2.37; Cl5 1.91 1.84 1.43; Ta(s) 0.06 -0.94 -1.20; Si(s) 0.84 1.57 -0.60; I(l) 3.16 -2.29 2.50; I(l) 0.18 -3.98 1.73; I(l) -4.27 0.52 2.32"}}, "notes": ["SiH3Cl* is bound differently on the clean face (Si to 1 Si and 2 Ta; H to 1 Ta (×2)), so the two faces' values are of unlike states.", "In RPBE the reactant lies above the free molecule at this structure, so barriers and rates from that state mean little there."], "doubts": ["Some of these results are doubtful; see the notes after them."], "notes_on_the_results": {"doubts": ["SiH3Cl*, with the layer, moves an atom of the slab by about 0.81 Å, so it doesn't simply lie on the face as that was cut.", "In rev-vdW-DF2 4 of 6 starts of SiH3Cl* didn't stay as they were. The lowest of those bonded to a spectator, or changed or pushed off one, 0.07 eV below the given state, which may be short-lived.", "On PET-MAD 7 of 40 starts of SiH3Cl* on the clean face broke up, so it may split as it lands. Its state is only the lowest that stayed whole.", "Cl*, with the layer, moves an atom of the slab by about 1.11 Å, so it doesn't simply lie on the face as that was cut.", "SiH3*, with the layer, moves an atom of the slab by about 1.07 Å, so it doesn't simply lie on the face as that was cut.", "In rev-vdW-DF2 1 of 5 starts of SiH3* didn't stay as they were. The lowest of those bonded to a spectator, or changed or pushed off one, 0.12 eV above the given state.", "The top, with the layer, moves an atom of the slab by about 0.97 Å, so it doesn't simply lie on the face as that was cut."]}, "run_times": ["a search for a fragment's layers with the learned potential PET-MAD (103 atoms): 1,424 s on 16 vCPUs (AMD EPYC).", "anneals by molecular dynamics, and relaxations with a learned potential, and not DFT (97 atoms): 120 s on one shared H100.", "relaxations with a learned potential, and not DFT (97 atoms): 1 s on one shared H100.", "rev-vdW-DF2 relaxation of a slab in our DFT code, 5 runs (97 atoms): 125 to 396 s each on 16 vCPUs (AMD EPYC, Intel Xeon).", "rev-vdW-DF2 single point on a slab in our DFT code, with a search for lower electronic states, 3 runs (97 to 102 atoms): 46 to 856 s each on 16 vCPUs (AMD EPYC, Intel Xeon).", "a search for a fragment's poses with the learned potential PET-MAD (92 atoms): 499 s on 16 vCPUs (AMD EPYC).", "a search for a step's saddles with the learned potential PET-MAD, 3 runs (92 to 102 atoms): 617 to 2,821 s each on 16 vCPUs (AMD EPYC, Intel Xeon).", "a search for a fragment's poses among spectators with the learned potential PET-MAD (102 atoms): 1,123 s on 16 vCPUs (AMD EPYC).", "rev-vdW-DF2 search for a saddle and its ends in our DFT code, with the learned potential PET-MAD choosing the steps, 2 runs (102 atoms): 2,199 to 2,607 s each on 16 vCPUs (Intel Xeon).", "r²SCAN+rVV10 single point on a slab in our DFT code, with a search for lower electronic states, 2 runs (97 to 102 atoms): 193 to 263 s each on 16 vCPUs (AMD EPYC).", "optB88-vdW single point on a slab in our DFT code, with a search for lower electronic states, 2 runs (97 to 102 atoms): 99 to 181 s each on 16 vCPUs (AMD EPYC, Intel Xeon).", "RPBE single point on a slab in our DFT code, with a search for lower electronic states, 2 runs (97 to 102 atoms): 76 to 86 s each on 16 vCPUs (AMD EPYC, Intel Xeon).", "rev-vdW-DF2 force constants of an adsorbate by finite differences in our DFT code (102 atoms): 856 s on 16 vCPUs (Intel Xeon)."]}